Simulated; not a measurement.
{"formula": "Ti2Ta5Nb", "space_group": "I4/mmm", "property": "orbital make-up of the electronic states", "method": {"name": "r²SCAN, with Löwdin's projections of the states", "program": "our DFT code", "known_error": "In our tests on 61 crystals, our DFT code and VASP agreed within 0.05 eV on a centre and 1 point on a share nine times in ten, but another choice of orbitals often changes a share by 10 to 60% of itself, and typically moves a centre by 0.1 eV, or by 0.3 for an early metal's d and 0.7 for a metal's p."}, "notes": ["Our DFT code projects the states on free atoms' orbitals, made orthogonal by Löwdin's method, and our own script averages over energy, so counts and shares are approximate.", "A shell's centre is the mean energy of the middle 80% of its filled states, over all its element's atoms, and its marks are the means around their 10% and 90% points. Its count includes its share of the bonds, so a formally empty shell has one too.", "Energies are from the Fermi level, and states are counted down to −17 eV. A shell may have gaps between its marks, so its centre is a mean and needn't be a level. Weight in a distant band can pull a mark far out, and the centre too.", "Densities of states are of both spins, and are converged to about 5%, except beside narrow peaks and in dips. Those at the Fermi level are averaged over about 0.1 eV, so beside a steep edge they take in its tail.", "The rest of the states lies in shells that aren't named, such as most elements' outer s, or in no orbital, as between the atoms. Most metals' empty p shells aren't projected on, so their neighbours' counts and shares take in part of that weight.", "These states are calculated without spin–orbit coupling, which would split Ta 5d.", "The remaining notes are on the crystal's structure and ground state.", "r²SCAN can give a metal moments that are too large, or that the real one lacks, and can choose the wrong order."], "values": {"filled_shells": {"Ti 3d": {"electrons_per_atom": 2.8, "centre_eV": -1.29, "lower_mark_eV": -3.2, "upper_mark_eV": -0.2}, "Ta 5d": {"electrons_per_atom": 4.1, "centre_eV": -1.66, "lower_mark_eV": -3.5, "upper_mark_eV": -0.3}, "Nb 4d": {"electrons_per_atom": 4.4, "centre_eV": -1.72, "lower_mark_eV": -3.6, "upper_mark_eV": -0.4}}, "states_at_the_fermi_level_per_eV_per_atom": 1.35, "mean_states_per_eV_per_atom_in_ranges_from_the_fermi_level": {"−1.5 to 0 eV": 1.55, "−0.3 to 0 eV": 1.46, "0 to 0.3 eV": 1.3, "0 to 1.5 eV": 0.76}, "shares_at_the_fermi_level_percent": {"Ta 5d": 48, "Ti 3d": 27, "Nb 4d": 8, "the rest": 16}, "states_at_the_fermi_level_per_eV_per_atom_of_its_element": {"Ti 3d": 1.46, "Ta 5d": 1.05, "Nb 4d": 0.9}}, "structure": {"cell": {"a": 6.587, "c": 6.572}, "sites": [["Ti", "4c", 0, 0.5, 0], ["Ta", "2a", 0, 0, 0], ["Ta", "8f", 0.25, 0.25, 0.25], ["Nb", "2b", 0, 0, 0.5]], "relaxed_in": "r²SCAN", "starting_structure": "a calculated one from the Alexandria database"}, "ground_state": {"method": "r²SCAN", "program": "our DFT code", "energy_above_hull_meV_per_atom": 61, "magnetic_order": "antiferromagnetic"}, "notes_on_the_results": {"notes": ["Within 1.5 eV of the Fermi level the density of states, per eV and atom and averaged over about 0.1 eV, is highest (1.84) at −1.30 eV. It stays above half of that from −1.58 to +0.62 eV, which reaches beyond those 1.5 eV. Within 1.5 eV of the Fermi level it is lowest (0.25) at +1.20 eV."]}, "run_times": {"this_property": ["Our DFT code, r²SCAN single point with density of states (16 atoms, 6×6×6 k-mesh, 10×10×10 k-mesh for the density of states, spin-polarised): 83 s on 16 vCPUs (Intel Xeon)."]}}